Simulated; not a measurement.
{"formula": "CdP2", "space_group": "I4_122", "property": "band gap under pressure", "method": {"name": "r²SCAN, from cells of slightly less and more volume with the shape and atoms relaxed, at 0 K", "program": "dft", "known_error": "In our tests of r²SCAN on nine mostly stiff crystals without moments, the gap's dE/d ln V was on average 1.0 eV from the measured one and its dE/dP 7 meV per GPa, though a soft crystal's error per GPa can be many times that."}, "caution": "Some of these results are doubtful; see the notes after them.", "structure": {"cell": {"a": 7.75, "c": 4.481}, "sites": [["Cd", "4a", 0, 0, 0], ["P", "8f", 0.4234, 0.25, 0.125]], "relaxed_in": "r²SCAN", "starting_structure": "a calculated one from the Alexandria database"}, "values": {"gap_slope_with_pressure_meV_per_GPa": 16.2, "gap_slope_with_log_volume_eV": -0.84, "least_direct_gap_slope_with_log_volume_eV": -1.59, "hydrostatic_bulk_modulus_GPa": 51.8}, "ground_state": {"method": "r²SCAN", "program": "dft", "energy_above_hull_meV_per_atom": 20, "band_gap_eV": 0.99, "magnetic_order": "none"}, "notes_on_the_results": {"notes": ["With 2% less and more volume (steps of 0.02 in ln V), and the shape and atoms relaxed, the pressure changes by +1.08 and −0.99 GPa, which is a bulk modulus of 51.8 GPa. Each 1% of volume changes a by 0.41% and c by 0.19%.", "The r²SCAN gap changes by +16 meV when squeezed and by −17 meV when stretched, so dE/d ln V is −0.84 eV and dE/dP is 16.2 meV per GPa.", "The least direct gap changes by +33 meV when squeezed and by −31 meV when stretched, so its dE/d ln V is −1.59 eV and its dE/dP is 30.8 meV per GPa.", "A slope of under 1 eV in the volume is within the method's error, so even its sign is unsure.", "The remaining notes are on the crystal's structure and ground state.", "The crystal lies 20 meV per atom above another structure of this formula, one from the Materials Project in space group P4_12_12.", "At its size, the gap in r²SCAN is typically 20 to 40% too narrow, by our tests, and can be under half the real one."]}, "run_times": {"this_property": ["r²SCAN relaxation in a fixed cell, 5 runs (6 atoms, 320 k-points): from 12 s (1 step) to 21 s (3 steps) on 4 vCPUs (AMD EPYC), summing to 76 s.", "r²SCAN single point with band energies, 3 runs (6 atoms, 81 k-points, bands at 35 k-points): 8 to 10 s each on 4 vCPUs (AMD EPYC), summing to 27 s.", "Together these used 6.9 vCPU-minutes."]}}